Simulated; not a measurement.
{"formula": "Sc3Zn3C", "space_group": "Fd-3m", "property": "orbital make-up of the electronic states", "method": {"name": "r²SCAN, with Löwdin's projections of the states", "program": "our DFT code", "known_error": "In our tests on 61 crystals, our DFT code and VASP agreed within 0.05 eV on a centre and 1 point on a share nine times in ten, but another choice of orbitals often changes a share by 10 to 60% of itself, and typically moves a centre by 0.1 eV, or by 0.3 for an early metal's d and 0.7 for a metal's p."}, "notes": ["Our DFT code projects the states on free atoms' orbitals, made orthogonal by Löwdin's method, and our own script averages over energy, so counts and shares are approximate.", "A shell's centre is the mean energy of the middle 80% of its filled states, over all its element's atoms, and its marks are the means around their 10% and 90% points. Its count includes its share of the bonds, so a formally empty shell has one too.", "In our tests against measurement (in arXiv:1505.05245 and arXiv:2007.11150), r²SCAN put the d states of Zn and Cd 1.6 to 3.2 eV too high.", "Energies are from the Fermi level, and states are counted down to −17 eV. A shell may have gaps between its marks, so its centre is a mean and needn't be a level. Weight in a distant band can pull a mark far out, and the centre too.", "Densities of states are of both spins, and are converged to about 5%, except beside narrow peaks and in dips. Those at the Fermi level are averaged over about 0.1 eV, so beside a steep edge they take in its tail.", "The rest of the states lies in shells that aren't named, such as most elements' outer s, or in no orbital, as between the atoms. Most metals' empty p shells aren't projected on, so their neighbours' counts and shares take in part of that weight.", "The d shell of Sc is wide enough to take in part of the neighbours' states, so its weight in the filled states and at the Fermi level can be too high."], "values": {"filled_shells": {"Sc 3d": {"electrons_per_atom": 1.9, "centre_eV": -1.86, "lower_mark_eV": null, "upper_mark_eV": -0.2}, "Zn 3d": {"electrons_per_atom": 9.9, "centre_eV": -7.25, "lower_mark_eV": -7.8, "upper_mark_eV": -6.8}, "C 2p": {"electrons_per_atom": 3.6, "centre_eV": -2.45, "lower_mark_eV": -3.7, "upper_mark_eV": -1.5}}, "states_at_the_fermi_level_per_eV_per_atom": 0.45, "mean_states_per_eV_per_atom_in_ranges_from_the_fermi_level": {"−1.5 to 0 eV": 0.48, "−0.3 to 0 eV": 0.53, "0 to 0.3 eV": 0.43, "0 to 1.5 eV": 0.55}, "shares_at_the_fermi_level_percent": {"Sc 3d": 70, "C 2p": 3, "Zn 3d": 1, "the rest": 26}, "states_at_the_fermi_level_per_eV_per_atom_of_its_element": {"Sc 3d": 0.74, "Zn 3d": 0.011, "C 2p": 0.1}}, "structure": {"origin_choice": 2, "cell": {"a": 12.126}, "sites": [["Sc", "48f", 0.4302, 0.125, 0.125], ["Zn", "16c", 0, 0, 0], ["Zn", "32e", 0.2036, 0.2036, 0.2036], ["C", "16d", 0.5, 0.5, 0.5]], "relaxed_in": "r²SCAN", "starting_structure": "a calculated one from the Alexandria database"}, "ground_state": {"method": "r²SCAN", "program": "our DFT code", "energy_above_hull_meV_per_atom": 0, "magnetic_order": "none"}, "notes_on_the_results": {"notes": ["Part of Sc 3d lies far down, among the s bands, which pull its lower mark down to −5.9 eV, so that isn't given as a value.", "Within 1.5 eV of the Fermi level the density of states, per eV and atom and averaged over about 0.1 eV, is highest (0.99) at +1.45 eV. Within 1.5 eV of the Fermi level it is lowest (0.19) at −1.10 eV."]}, "run_times": {"this_property": ["Our DFT code, r²SCAN single point with density of states (28 atoms, 5×5×5 k-mesh, 10×10×10 k-mesh for the density of states): 60 s on 16 vCPUs (Intel Xeon)."]}}